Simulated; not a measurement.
{"formula": "IrBi3", "space_group": "Im-3", "property": "relaxed structure and formation energy", "method": {"name": "r²SCAN+rVV10", "program": "dft"}, "notes": ["A learned potential took the relaxation's first steps, and DFT finished it. No distortion of lower symmetry was looked for, except any that an order of spins or orbitals brings, so the crystal may be unstable against one.", "The hull is built from a list of measured and predicted phases of these elements, in the same method. Most of those were relaxed by a learned potential and then loosely by DFT, which in a few left the potential's cell as it was.", "In our tests the cohesive energies of 22 transition metals missed by 0.4 eV per atom on average, and a compound carries its elements' errors in proportion.", "Without spin–orbit coupling, which lowers free atoms of Tl, Pb, Bi and Po, the cohesive energy is too high.", "The formation energy is relative to fcc Ir and rhombohedral Bi."], "caution": "Some of these results are doubtful; see the notes after them.", "structure": {"cell": {"a": 9.68}, "sites": [["Ir", "8c", 0.25, 0.25, 0.25], ["Bi", "24g", 0, 0.1564, 0.3364]], "relaxed_in": "r²SCAN+rVV10", "before_relaxation": {"source": "a calculated one, made by putting other elements into a structure from the Materials Project or the Crystallography Open Database and relaxing it with the learned potential PET-OMat", "space_group": "Im-3", "cell": {"a": 9.818}, "sites": [["Ir", "8c", 0.25, 0.25, 0.25], ["Bi", "24g", 0, 0.1573, 0.3363]]}}, "values": {"formation_energy_eV_per_atom": -0.052, "energy_above_hull_meV_per_atom": 0, "cohesive_energy_eV_per_atom": 3.86, "band_gap_eV": 0.0, "states_at_fermi_level_per_eV_per_atom": 0.04, "unenhanced_sommerfeld_coefficient_mJ_per_K2_per_mol_of_atoms": 0.1, "density_g_per_cm3": 12.0, "volume_Å3_per_atom": 28.35, "magnetic_order": "none", "formation_energy_with_spin_orbit_eV_per_atom": 0.018, "band_gap_with_spin_orbit_eV": 0.0, "states_at_fermi_level_with_spin_orbit_per_eV_per_atom": null, "dimensions_of_bonding": 3, "is_polar": false, "nearest_neighbours_Å": {"Ir–Bi": 2.72}, "neighbours": {"Ir": "6 Bi at 2.72 Å [octahedron, angles 85 to 95°]", "Bi": "2 Ir at 2.72 Å (126° apart) and 2 Bi at 3.03 and 3.17 Å"}, "lowest_mixture_of_other_formulas": [{"formula": "IrBi2", "space_group": "P2_1/c", "share_of_atoms": 0.75, "formation_energy_eV_per_atom": -0.06, "structure_is_from": "the Materials Project"}, {"formula": "Bi", "share_of_atoms": 0.25}], "energy_above_that_mixture_meV_per_atom": -7}, "notes_on_the_results": {"notes": ["The values with spin–orbit coupling rest on a further run, with no atom moved. All the others leave it out. In our tests on four compounds of Pb, formation energies lay 0.12 eV per atom below measured enthalpies on average without the coupling, and 0.03 below with it. The states vary steeply with energy near the Fermi level, so their average can be far from the density at that level itself.", "The states at the Fermi level are averaged over about 0.1 eV. Its bands overlap so little that this average may be what gives it most of them, so they and the Sommerfeld coefficient are only rough.", "Learned potentials relaxed some other structures of this formula and put them higher, and DFT didn't calculate them. The nearest is in space group Pnma, and is estimated to lie about 75 meV per atom higher.", "The relaxed crystal is itself among the listed phases, one built by analogy with a form of IrSb₃.", "No moments survive from a start with parallel spins.", "It has no gap, as the valence and conduction bands overlap, by at least 0.18 eV.", "With spin–orbit coupling it has no gap, as the valence and conduction bands overlap by at least 0.11 eV. Without it there is none, as they overlap by at least 0.18 eV. The two overlaps come from different k-points, so a change in them needn't all be the coupling's.", "Its bands, in r²SCAN+rVV10, touch or overlap only slightly, and that functional can close a real gap."], "on_the_method": {"known_error": "On compounds with a large volume per atom in our tests, it missed measured formation enthalpies by 0.06 eV per atom and volumes by 1.7% on average. Its competing phases and elements may have used any of our builds. Put on one zero, their energies agreed within 0.13 meV per atom in nine of ten, but about one magnetic run in fifty ended in another state."}}, "run_times": {"relaxation_and_ground_state": ["The learned potential PET-MAD, first guess at the structure, which DFT may not use (16 atoms): 15 s on 4 vCPUs (Intel Xeon).", "r²SCAN+rVV10 single point, 2 runs (16 atoms): 17 s (5×5×5 k-mesh, light settings) and 21 s (3×3×3 k-mesh, spin-polarised) on 4 vCPUs (Intel Xeon).", "r²SCAN+rVV10 single point, 2 runs (16 atoms): 6 s (5×5×5 k-mesh, spin-polarised, light settings) and 8 s (6×6×6 k-mesh) on 16 vCPUs (AMD EPYC).", "r²SCAN+rVV10 relaxation (16 atoms, 5×5×5 k-mesh, 5 steps): 9 s on 16 vCPUs (AMD EPYC).", "r²SCAN+rVV10 single point with band energies, 3 runs (16 atoms, 5×5×5 k-mesh): from 9 s (bands at 35 k-points) to 19 s (bands at 99 k-points) on 16 vCPUs, summing to 38 s.", "r²SCAN+rVV10 single point with density of states (16 atoms, 4×4×4 k-mesh, 8×8×8 k-mesh for the density of states): 10 s on 16 vCPUs (Intel Xeon).", "r²SCAN+rVV10+SOC single point with density of states (16 atoms, 4×4×4 k-mesh, 8×8×8 k-mesh for the density of states): 47 s on 16 vCPUs (Intel Xeon).", "r²SCAN+rVV10+SOC single point with band energies (16 atoms, 4×4×4 k-mesh, bands at 10 k-points): 34 s on 16 vCPUs (Intel Xeon).", "Together these used 44 vCPU-minutes."]}}